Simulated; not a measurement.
{"formula": "C14H12O2Se", "space_group": "C2/c", "property": "orbital make-up of the electronic states", "method": {"name": "r²SCAN+rVV10, with Löwdin's projections of the states", "program": "our DFT code", "known_error": "In our tests on 61 crystals, our DFT code and VASP agreed within 0.05 eV on a centre and 1 point on a share nine times in ten, but another choice of orbitals often changes a share by 10 to 60% of itself, and typically moves a centre by 0.1 eV, or by 0.3 for an early metal's d and 0.7 for a metal's p."}, "notes": ["Our DFT code projects the states on free atoms' orbitals, made orthogonal by Löwdin's method, and our own script averages over energy, so counts and shares are approximate.", "A shell's centre is the mean energy of the middle 80% of its filled states, over all its element's atoms, and its marks are the means around their 10% and 90% points. Its count includes its share of the bonds, so a formally empty shell has one too.", "Energies are from the valence-band top, and states are counted down to −12 eV. A shell may have gaps between its marks, so its centre is a mean and needn't be a level. Weight in a distant band can pull a mark far out, and the centre too.", "The shares of the highest filled and the lowest empty state are means over any states that are degenerate with them. Those within 0.3 eV can differ, since a flatter band nearby can outweigh that state.", "The rest of the states lies in shells that aren't named, such as most elements' outer s, or in no orbital, as between the atoms.", "These states are calculated without spin–orbit coupling, which would split Se 4p.", "The remaining notes are on the crystal's structure and ground state.", "In a crystal of molecules, the gap in r²SCAN+rVV10 was typically 35 to 45% narrower than by G₀W₀ in our tests."], "caution": "Some of these results are doubtful; see the notes after them.", "values": {"filled_shells": {"C 2p": {"electrons_per_atom": 2.9, "centre_eV": -4.46, "lower_mark_eV": -9.2, "upper_mark_eV": -0.7}, "H 1s": {"electrons_per_atom": 0.7, "centre_eV": -5.47, "lower_mark_eV": -10.0, "upper_mark_eV": -1.9}, "O 2p": {"electrons_per_atom": 4.7, "centre_eV": -2.52, "lower_mark_eV": -6.8, "upper_mark_eV": -0.2}, "Se 4p": {"electrons_per_atom": 2.9, "centre_eV": -4.31, "lower_mark_eV": -8.3, "upper_mark_eV": -1.5}}, "shares_within_0.3_eV_of_the_valence_band_top_percent": {"C 2p": 43, "O 2p": 39, "H 1s": 12, "Se 4p": 3, "the rest": 4}, "shares_within_0.3_eV_of_the_conduction_band_bottom_percent": {"C 2p": 81, "Se 4p": 5, "H 1s": 3, "O 2p": 1, "the rest": 10}, "shares_of_the_highest_filled_state_percent": {"C 2p": 49, "O 2p": 34, "H 1s": 13, "Se 4p": 1, "the rest": 2}, "shares_of_the_lowest_empty_state_percent": {"C 2p": 77, "Se 4p": 7, "H 1s": 3, "O 2p": 1, "the rest": 12}}, "structure": {"cell": {"a": 10.835, "b": 11.367, "c": 9.137, "beta": 93.56}, "sites": [["C", "8f", 0.0144, 0.2078, 0.0287], ["C", "8f", 0.1023, 0.165, 0.5504], ["C", "8f", 0.1262, 0.2083, 0.691], ["C", "8f", 0.1867, 0.0876, 0.494], ["C", "8f", 0.1853, 0.3986, 0.2806], ["C", "8f", 0.2072, 0.444, 0.4215], ["C", "8f", 0.2308, 0.1785, 0.7777], ["H", "8f", 0.0043, 0.2333, 0.3591], ["H", "8f", 0.0832, 0.1361, 0.0367], ["H", "8f", 0.1027, 0.4227, 0.214], ["H", "8f", 0.1415, 0.5045, 0.4655], ["H", "8f", 0.1703, 0.053, 0.3837], ["H", "8f", 0.2472, 0.2137, 0.8871], ["O", "8f", 0.0587, 0.3063, 0.9556], ["Se", "4e", 0, 0.6839, 0.25]], "relaxed_in": "r²SCAN+rVV10", "starting_structure": "a measured one from the Crystallography Open Database"}, "ground_state": {"method": "r²SCAN+rVV10", "program": "our DFT code", "energy_above_hull_meV_per_atom": 254, "magnetic_order": "none"}, "notes_on_the_results": {"notes": ["What a shell has below the lowest energy that is counted, as in the 2s bands of N, O and F, is left out, so its count can be short. That limit may run through a band here, so the marks and centres of H 1s may depend on it."]}, "run_times": {"this_property": ["Our DFT code, r²SCAN+rVV10 single point with density of states (58 atoms, 48 k-points, 294-point k-mesh for the density of states): 1.7 min on 16 vCPUs (Intel Xeon)."]}}